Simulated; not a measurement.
{"formula": "RbLiVCl6", "space_group": "P312", "property": "relaxed structure and formation energy", "method": {"name": "r²SCAN+U+rVV10 (U = 1 eV on V)", "program": "dft", "known_error": "On oxides and halides with a U in our tests, it missed measured formation enthalpies by 0.03 eV per atom and volumes by 2% on average. Its competing phases and elements may have used any of our builds. Put on one zero, their energies agreed within 0.13 meV per atom in nine of ten, but about one magnetic run in fifty ended in another state."}, "notes": ["A learned potential took the relaxation's first steps, and DFT finished it. No distortion of lower symmetry was looked for, except any that an order of spins or orbitals brings, so the crystal may be unstable against one.", "The hull is built from a list of measured and predicted phases of these elements, in the same method. Most of those were relaxed by a learned potential and then loosely by DFT, which in a few left the potential's cell as it was.", "The energies of the metals with a U, and of O₂, F₂ and Cl₂, each have a shift that is fitted to measured formation enthalpies.", "The formation energy is relative to bcc Rb, bcc Li, V's fitted energy and Cl₂'s fitted energy.", "Our list of phases has no other structure of this formula, so none was compared.", "In our tests on five chlorides and bromides, the gap in r²SCAN with a U was up to 1.5 eV too narrow.", "r²SCAN+U+rVV10 can choose the wrong magnetic order, or give one to a crystal that really has none.", "A U can give moments to a compound with one d electron that really has none, as it does the metal SrVO₃, and VO₂, whose ions really pair."], "caution": "Some of these results are doubtful; see the notes after them.", "values": {"formation_energy_eV_per_atom": -1.642, "energy_above_hull_meV_per_atom": 54, "band_gap_eV": 1.07, "gap_is_direct": true, "least_direct_gap_eV": 1.07, "density_g_per_cm3": 2.4, "volume_Å3_per_atom": 27.41, "magnetic_order": "ferromagnetic", "kind_of_order_is_decided_in_this_method": false, "net_moment_μB_per_formula_unit": 1.0, "dimensions_of_bonding": 3, "is_polar": false, "nearest_neighbours_Å": {"V–Cl": 2.32, "Li–Cl": 2.5, "Rb–Cl": 3.23}, "neighbours": {"Rb": "6 Cl at 3.23 Å [RbCl₆ octahedron, angles 78 to 105°]", "Li": "6 Cl at 2.50 Å [LiCl₆ octahedron, angles 78 to 95°]", "V": "6 Cl at 2.32 Å [VCl₆ octahedron, angles 85 to 95°]", "Cl": "1 V at 2.32 Å, 1 Li at 2.50 Å and 1 Rb at 3.23 Å"}, "shortest_distances_of_other_pairs_Å": {"Li–V": 3.64}, "lowest_mixture_of_other_formulas": [{"formula": "Rb2VCl6", "space_group": "Fm-3m", "share_of_atoms": 0.5, "formation_energy_eV_per_atom": -1.79, "structure_is_from": "the Materials Project"}, {"formula": "VCl4", "space_group": "P2/m", "share_of_atoms": 0.278, "formation_energy_eV_per_atom": -1.225, "structure_is_by_analogy": true}, {"formula": "LiCl", "space_group": "Fm-3m", "share_of_atoms": 0.222, "formation_energy_eV_per_atom": -2.07, "structure_is_from": "the Materials Project"}], "energy_above_that_mixture_meV_per_atom": 54}, "structure": {"cell": {"a": 6.311, "c": 7.151}, "sites": [["Rb", "1a", 0, 0, 0], ["Li", "1d", "1/3", "2/3", 0.5], ["V", "1f", "2/3", "1/3", 0.5], ["Cl", "6l", 0.3809, 0.0218, 0.6878]], "relaxed_in": "r²SCAN+U+rVV10 (U = 1 eV on V)", "before_relaxation": {"source": "a calculated one from the Alexandria database", "space_group": "P312", "cell": {"a": 6.466, "c": 7.28}, "sites": [["Rb", "1a", 0, 0, 0], ["Li", "1d", "1/3", "2/3", 0.5], ["V", "1f", "2/3", "1/3", 0.5], ["Cl", "6l", 0.3872, 0.0272, 0.6857]]}}, "notes_on_the_results": {"notes": ["Another state ties with parallel spins, which are shown by convention.", "The lowest orders that were compared lie within 1 meV per magnetic atom of each other, so in this method the crystal would order only below about 10 K, if at all, unless other pairs of spins couple more strongly.", "Through its 6 Cl, Li shares edges with 3 V. Through its 6 Cl, V shares edges with 3 Li. That count leaves out Rb.", "The magnetic order is undecided, since the lowest states are too close to rank with confidence.", "The gap depends on the order: in r²SCAN+U+rVV10 and on the same k-points, another state, with opposed spins and no net moment, has a gap that is 0.06 eV wider.", "Occupations of the d shells' natural orbitals, out of 1 for each spin, with U = 1 eV on V: V, majority 0.99, 0.41 × 2, 0.21 × 2 and minority 0.34 × 2, 0.16 × 2, 0.10.", "The electrons with a U may settle in several states, and this is the lowest that a search found in this cell.", "The band gap is direct, at a point near k = (0.33, 0.33, 0.39). Both edges of the gap belong to the majority spin. Here k is in the reciprocal axes of the conventional cell."]}, "run_times": {"relaxation_and_ground_state": ["The learned potential PET-OMat, first guess at the structure, which DFT may not use (9 atoms): 9 s on 4 vCPUs (AMD EPYC).", "r²SCAN+U+rVV10 single point, 8 runs: from 11 s (9 atoms, 4×4×4 k-mesh, light settings) to 44 s (9 atoms, 192 k-points, spin-polarised) on 4 vCPUs (Intel Xeon), summing to 2.8 min.", "r²SCAN+U+rVV10 single point, 3 runs (18 atoms, spin-polarised): from 8 s (32 k-points, light settings) to 30 s (96 k-points) on 16 vCPUs (Intel Xeon), summing to 50 s.", "r²SCAN+U+rVV10 search for the lowest filling of the orbitals, 2 runs (9 atoms, 12 k-points, spin-polarised, light settings): 18 to 62 s each on 4 vCPUs (Intel Xeon).", "r²SCAN+U+rVV10 relaxation (9 atoms, 4×4×4 k-mesh, spin-polarised, 6 steps): 27 s on 16 vCPUs (Intel Xeon).", "r²SCAN+U+rVV10 single point with band energies, 3 runs (9 atoms, 192 k-points, spin-polarised): from 15 s (bands at 43 k-points) to 16 s (bands at 55 k-points) on 16 vCPUs (Intel Xeon), summing to 46 s.", "Together these used 50 vCPU-minutes."]}}